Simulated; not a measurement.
{"formula": "YMgInS4", "space_group": "Imma", "property": "point defect", "of": {"defect": "F on S's site", "site": ["S", "8i", 0.2446, 0.25, 0.0089]}, "method": {"name": "r²SCAN supercell at one k-point, searched from several starting structures in PBEsol, corrected for its size, and set against HSE06's band edges", "program": "VASP 6.6.1, with our DFT code for the band edges and the permittivity, and pydefect 0.10.1 for the correction"}, "notes": ["Charges from +1 to −1 were calculated, in a supercell of 56 atoms whose images lie 11.0 Å apart. There, at one mean-value k-point, away from Γ, VASP relaxed twelve defect structures with PBEsol, and then, with r²SCAN, the best at each charge that the defect held. A relaxation stops, often at its first step in the second functional, once it is predicted to gain under 4 meV more in the first or 8 meV in the second, and that gain is counted. One that runs out of steps may have up to 50 meV left. The size correction (after Kumagai and Oba) uses a static permittivity of 12.4 to 12.7 by axis. Of two sites it is on the one that is lowest at a charge of +1, by 0.53 eV in PBEsol. Its other charges were started only there, and on another site its levels may differ.", "Only the nearest neighbours are listed, so longer bonds may be left out.", "The remaining notes are on the crystal's structure and ground state.", "The gap in r²SCAN is typically 20 to 30% too narrow, by our tests."], "values": {"host_band_gap_eV": 1.72, "stable_charges": [1, 0], "transition_levels": [{"charges": "+1/0", "above_valence_band_eV": 1.7, "below_conduction_band_eV": 0.02, "kind": "shallow donor"}], "formation_energy_with_fermi_level_at_valence_band_top_eV": {"+1": -0.7, "0": 1.0, "-1": 3.21}, "formation_energy_with_fermi_level_in_mid_gap_eV": 0.16, "growth_for_these_energies": {"favours_the_defect": "most", "chemical_potentials_from_elements_at_0_K_eV": {"F": -4.66, "S": -1.16}, "in_equilibrium_with": ["the phases into which the crystal would decompose, in its place", "solid MgIn₂S₄ from the Materials Project", "solid MgF₂ from the Materials Project", "solid InS from the Materials Project"]}}, "structure": {"cell": {"a": 7.718, "b": 7.772, "c": 10.917}, "sites": [["Y", "4a", 0, 0, 0], ["Mg", "4c", 0.25, 0.25, 0.25], ["In", "4e", 0, 0.25, 0.6317], ["S", "8h", 0, 0.0213, 0.2485], ["S", "8i", 0.2446, 0.25, 0.0089]], "relaxed_in": "r²SCAN", "starting_structure": "a calculated one from the Alexandria database"}, "ground_state": {"method": "r²SCAN", "program": "our DFT code", "energy_above_hull_meV_per_atom": 28, "magnetic_order": "none"}, "notes_on_the_results": {"notes": ["Aligned by the mean electrostatic potential, HSE06's valence-band top lies 0.41 eV below r²SCAN's, and its conduction-band bottom 0.10 eV above r²SCAN's, whose gap is 1.21 eV with the supercell's settings. Unless it is said below, a deep level stays put while those edges move, so its depth changes by that edge's shift.", "The level (+1/0) is shallow: no deeper state of its electron was found by a search that began in PBEsol, and a hydrogen-like model with a calculated band mass of 0.23 free-electron masses binds it by roughly 0.02 eV. No negative state was found to be stable in the gap (though the crossing (+1/−1) lies only 0.23 eV inside the conduction band).", "At a charge of +1, it has 1 Mg at 2.23 Å and 2 Y at 2.30 Å, where S had 1 In at 2.50 Å, 1 Mg at 2.63 Å and 2 Y at 2.71 Å (of which 1 In is now 4.14 Å away), and lies 0.8 Å off the site, and one In atom has moved 0.8 Å away from the defect's site.", "At a charge of −1 it or the atoms near it can rearrange, but the best such structure that was found misses being stable by 0.49 eV where it comes nearest: it has 1 Mg at 2.19 Å and 2 Y at 2.29 Å, where S had 1 In at 2.50 Å, 1 Mg at 2.63 Å and 2 Y at 2.71 Å (of which 1 In is now 3.03 Å away), and lies 1.0 Å off the site.", "These energies put the crystal 28 meV per atom above its competing phases of other formulas, which is within the functional's error, so it is taken as level with them, which narrows the chemical potentials' range or fixes them.", "F₂ is taken as no richer than at 1000 K and 1 bar, and all else is at 0 K. With the Fermi level less than 0.70 eV above the valence-band top its energy is below zero, so it would form until it had pushed the Fermi level back."], "on_the_method": {"known_error": "Twenty donors' levels were 0.15 eV from measured ones on average, but the seven deeper than 0.1 eV were 0.4 off and the worst 1.4; formation energies were 0.5 eV off for Schottky and Frenkel pairs, nearly all in halides, and a like calculation of neutral oxygen vacancies was 0.8 eV off."}}, "run_times": {"this_property": ["Our DFT code, r²SCAN single point (14 atoms, 3×3×3 k-mesh): 11 s on 4 vCPUs (Intel Xeon).", "Our DFT code, HSE06 single point (14 atoms, 48 k-points): 53 s on 16 vCPUs (Intel Xeon).", "Our DFT code, r²SCAN single point with band energies (14 atoms, 4×4×4 k-mesh, bands at 4 k-points): 18 s on 4 vCPUs (Intel Xeon).", "Our DFT code, r²SCAN DFPT Γ-point phonons, permittivity and Born charges with their ground state (14 atoms, 4×4×4 k-mesh, 5×5×5 k-mesh for the density and further k-points of its own for the field's response): 68 s on 16 vCPUs (AMD EPYC).", "pydefect, finite-size charge corrections, 11 runs: 2 s each on 4 vCPUs (Intel Xeon), summing to 22 s.", "Its runs, timed or not, include those on the perfect crystal, and any on an element, but not those behind its hull of competing phases."]}}